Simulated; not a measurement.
{"property": "capture of carriers at a defect's level", "host": "silicon", "formula": "Si", "space_group": "Fd-3m", "defect": "an interstitial Fe next to an interstitial H", "symbol": "Fe_i–H_i", "level": "(+2/+1)", "series": ["Capture at the levels of Fe_i–H_i in silicon", "Capture at the (+2/+1) level of Fe_i in silicon, alone and with a neighbouring defect", "Capture at the (+2/+1) level of H_i in silicon, alone and with a neighbouring defect"], "method": "Every value is calculated by DFT, and not measured, in our plane-wave PAW DFT code. Each is under its method's name: the screened hybrid HSE06; DD-r²SCAN, which is r²SCAN with a share of 1/ε∞ = 0.089 of unscreened exact exchange; the middle-range hybrid HISS; or plain r²SCAN, whose gap is too narrow. The cell has 216 sites, on r²SCAN's lattice, with a shifted 2×2×2 k-mesh and smooth cutoffs centred on 480 eV (HSE06 and HISS) and 510 eV (DD-r²SCAN and r²SCAN). Each charge's start came from a search of many sites, shapes and spins in r²SCAN and HSE06. HSE06 relaxed those starts. To find two states that a downhill path joins, one charge's structure is then given the other charge and relaxed. Each method relaxed both states at those spins, and followed each along the line through the minima, with closed shells kept unpolarised. Lower electronic states were searched for at both minima's structures, and not at the other points. The points take a looser SCF tolerance than the default, which moved a test's energy by under 0.2 meV. Where the carrier leaves its orbital on the defect, the difference of the two curves is extended as a straight line. Levels have Kumagai and Oba's correction (Phys. Rev. B 89, 195205), and count from that method's own band edges. Cross-sections follow Alkauskas, Yan and Van de Walle (Phys. Rev. B 90, 075202), on each method's anharmonic curves. All take HSE06's electron–phonon coupling with the bands within 26 meV of the edge, uncorrected for the cell's charge, and a point charge's Sommerfeld factor at HSE06's harmonic mean mass. That analysis is by our own code. There is no spin–orbit coupling, dispersion term, vibrational entropy or narrowing of the gap by vibrations.", "lab_check": {"result": "This kind missed most of the marks that were set before it was compared with measurements. Only its levels passed. The figures are HSE06's, mostly for Si, Ge and GaN, and no gate oxide or silicon nitride was checked.", "levels": "Passed in HSE06 and DD-r²SCAN, and missed in the other two. 55 of 57 were found, and missed by 0.13 eV on average (10% of the gap), and by up to 0.67. DD-r²SCAN's missed by 0.13, HISS's by 0.18 and r²SCAN's by 0.28. Differences within a host missed by 0.14 eV, which is 90% of their mean size, though those over 0.2 eV had the right sign in 93% of pairs. The only three in oxides (Ga₂O₃ and ZnO) were all about 0.4 eV too shallow (34 to 71% of their depth). HSE06's gaps of GaN and AlN are 8% too narrow, and the other hybrids' 5 to 16% too wide. Oxides' gaps may be further off.", "relaxation_energies": "Missed. 20 were too large by 0.17 eV on average (53% of the measured mean), as an offset and not a factor, and the other hybrids' were larger still. In GaN about 0.07 eV of that comes from how the measured ones are defined. Changes within a host were good to 28%, and those over 0.1 eV had the right sign in 96% of pairs. Ten phonon energies were 37% too low, largely as they leave out the ions beyond the cell.", "light": "Missed. All 16 energies were too low, by 0.45 eV on average (17%; DD-r²SCAN's missed by 12% and HISS's by 11%) and by up to 1.3 in ZnO, though changes over 0.2 eV within a host all had the right sign. Ten widths in GaN were within 11% on average, but their order was unreliable.", "cross_sections": "Missed badly. 30 of 44 got a value. The 16 that release under three times their relaxation energy were off by a median factor of 10, and by up to 10⁵. The other 14 were off by a median factor of about 6,000, and by up to 10¹⁰ or more, nearly all too low, as were all 7 at attractive centres.", "barriers": "Missed. The cross-sections' own had a value for only 11, which missed by 0.02 eV on average, or as much as their size. Of the 16 classical barriers on the curves, 8 were under 0.1 eV, and the rest were 0.12 to 2.3 eV. So a high barrier or a small cross-section here doesn't show that the real capture is slow."}, "known_error": "A random sample, of 69 levels of 25 defects, was repeated in HSE06 in a cell about twice as large, at one k-point. In gaps over 2 eV the levels moved by 0.3% of the gap on average, the relaxation energies by 1.5% of their mean and the barriers by 5% of theirs. In narrower gaps those were 1.3%, 7% and 27%, the last mostly in a few cases. Cross-sections typically moved under twofold, but at worst by over 10⁵ (in Ge). By the later, fuller set of those repeats, about one in nine distances between the minima, and one in seven Huang–Rhys factors, moved by 10% or more. Searching 26 crossings in all coordinates changed their barriers by about 20% of their mean, and lowered 5 by over 0.1 eV. In a small cell, VASP's HSE06 repeated 172 sums of the two relaxation energies to 0.3% of their mean in the wider gaps, and to 0.5% in the narrower. In one more it ended in another electronic state, and was 55% higher. A barrier that rests on an extended curve is rough. Searching 47 defects again, with three times the random moves, found a state that was over 0.1 eV lower at 5 of their 154 stable charges (3%), all in oxides.", "definitions": "Q is the mass-weighted distance along the straight line from the higher charge's minimum (x = 0) to the lower's (x = 1). A charge's relaxation energy is its energy at the other's structure above its own minimum. Its phonon energy is from the cell's curvature along Q about that minimum, and its Huang–Rhys factor counts the phonons in its relaxation. A barrier on the curves is the least classical energy at which the two states meet, with the carrier at its band's edge. Tunnelling or a crossing off the line can make a real activation energy far lower, and a repulsive centre's field adds to it. Marcus's is (released − λ)²/4λ, for the mean relaxation energy λ, where the two are within twofold. A capture is inverted if it releases more than the final charge's relaxation energy. Light's energies are vertical ones, between the level and that band's edge. They're given where they lie in the gap and both charges keep the carrier on the defect, and don't show that it glows. A width is at half height, for a Gaussian. It takes one vibration along the line for all those in the cell, and so is narrower than they would give wherever soft and stiff ones both take part. A cross-section is for direct capture by many phonons alone, into one final structure, and is the coefficient over √(3kT/m), with the density-of-states mass. It leaves out capture through excited or hydrogen-like states, other vibrations, Auger capture and light, so a real one can be far larger. The carrier is taken to be in its band, though many oxides trap holes by themselves. A host's atom between the sites, with an empty site beside it, has sometimes just swung aside by about 1 Å, with its bonds whole. A small v is a vacancy.", "notes_with_values_in_HSE06_unless_they_name_another_method": ["Some of these results are doubtful; see the notes after them."], "band_gap_eV": {"HSE06": 1.14, "DD-r²SCAN": 1.15, "HISS": 1.42, "r²SCAN": 0.77}, "level_above_valence_band_eV": {"HSE06": 0.1, "DD-r²SCAN": -0.07, "HISS": 0.4, "r²SCAN": -0.34}, "distance_between_the_minima_u½Å": {"HSE06": 1.96, "DD-r²SCAN": 1.67, "HISS": 2.99, "r²SCAN": 1.28}, "longest_move_of_an_atom_Å": {"HSE06": 0.28, "DD-r²SCAN": 0.23, "HISS": 0.45, "r²SCAN": 0.17}, "states": [{"charge": 2, "net_spin_μB": 3, "structure_in_HSE06": "One H lies between the sites, with 2 Si at 1.63 to 1.64 Å. One Fe lies between the sites, with 10 Si at 2.38 to 2.90 Å and 1 H at 3.02 Å. Those two atoms are 3.02 Å apart.", "relaxation_is_a_rough_one_from_an_extended_curve_in": "r²SCAN", "relaxation_energy_eV": {"HSE06": 0.2, "DD-r²SCAN": 0.15, "HISS": 0.32, "r²SCAN": 0.06}, "phonon_energy_meV": {"HSE06": 19, "DD-r²SCAN": 20, "HISS": 16, "r²SCAN": 19}, "Huang_Rhys_factor": {"HSE06": 11.0, "DD-r²SCAN": 7.3, "HISS": 20.0, "r²SCAN": 3.3}}, {"charge": 1, "net_spin_μB": 2, "structure_in_HSE06": "One H lies between the sites, with 2 Si at 1.64 to 1.72 Å. One Fe lies between the sites, with 9 Si at 2.30 to 2.83 Å. Those two atoms are 3.09 Å apart.", "relaxation_energy_eV": {"HSE06": 0.23, "DD-r²SCAN": 0.17, "HISS": 0.4, "r²SCAN": 0.1}, "phonon_energy_meV": {"HSE06": 27, "DD-r²SCAN": 25, "HISS": 31, "r²SCAN": 23}, "Huang_Rhys_factor": {"HSE06": 8.6, "DD-r²SCAN": 7.0, "HISS": 13.0, "r²SCAN": 4.3}}], "electron_capture": {"reaction": "Fe_i–H_i(+2) + e⁻ → Fe_i–H_i(+1)", "centre": "attractive", "energy_released_eV": {"HSE06": 1.04, "DD-r²SCAN": 1.22, "HISS": 1.02, "r²SCAN": 1.12}, "barrier_rests_on_an_extended_curve_in": "HSE06, DD-r²SCAN and r²SCAN", "barrier_on_the_curves_eV": {"HSE06": "0.6 to over 2.5, by where the extension begins", "DD-r²SCAN": "1.4 to over 2.5, by where the extension begins", "HISS": "not found, as the level stops moving", "r²SCAN": "over 2.5"}, "Marcus's_barrier_eV": {"HSE06": 0.8, "DD-r²SCAN": 1.72, "HISS": 0.31, "r²SCAN": "over 2.5"}, "emitted_light_eV": {"HSE06": 0.81, "DD-r²SCAN": 1.04, "HISS": 0.63}, "its_width_at_0_K_eV": {"HSE06": 0.15, "DD-r²SCAN": 0.14, "HISS": 0.11}, "absorbed_light_that_frees_the_carrier_eV": {"HISS": 1.34}, "no_cross_section": "No usable electron–phonon coupling was obtained."}, "hole_capture": {"reaction": "Fe_i–H_i(+1) + h⁺ → Fe_i–H_i(+2)", "centre": "repulsive", "energy_released_eV": {"HSE06": 0.1, "DD-r²SCAN": -0.07, "HISS": 0.4, "r²SCAN": -0.34}, "barrier_rests_on_an_extended_curve_in": "HISS", "barrier_on_the_curves_eV": {"HSE06": 0.01, "DD-r²SCAN": 0.08, "HISS": 0.01, "r²SCAN": 0.46}, "Marcus's_barrier_eV": {"HSE06": 0.02, "DD-r²SCAN": 0.08, "HISS": 0.0, "r²SCAN": 0.56}, "emitted_light_eV": {"HISS": 0.08}, "absorbed_light_that_frees_the_carrier_eV": {"HSE06": 0.33, "DD-r²SCAN": 0.11, "HISS": 0.8}, "no_cross_section": "No usable electron–phonon coupling was obtained."}, "agreement_between_methods": {"the_level_lies": {"in the gap's lower half": "HSE06 and HISS", "outside the gap": "DD-r²SCAN and r²SCAN"}, "the_electron's_capture_is": {"inverted": "HSE06, DD-r²SCAN, HISS and r²SCAN"}, "the_hole's_capture_is": {"not inverted": "HSE06, DD-r²SCAN and r²SCAN", "inverted": "HISS"}, "range_of_λ_among_the_hybrids_as_percent_of_its_mean": 80}, "atoms_in_HSE06": {"orbital_that_takes_the_carrier": "By Löwdin's projections at x = 0.5 and one k-point, which can make like atoms differ, it has 69% on Fe1 (mostly d) and 7% on Si7 (mostly p), and 3% on the half of the atoms that is furthest from the defect.", "bonds_and_near_distances_that_change_most_Å_from_+2_to_+1": ["Si1–Fe1 2.688 → 2.438", "Si1–Si2 2.757 → 2.546", "Si12–Fe1 2.903 → 3.037", "Si2–Fe1 2.423 → 2.300", "Si7–Fe1 2.635 → 2.747", "Si10–Fe1 2.829 → 2.747"], "columns": "atom | place at x = 0, in Å from the defect's middle | move to x = 1, in Å | moments at x = 0 and 1, in μB", "nearest_atoms": ["H1 | 1.32 0.42 -0.61 | 0.20 0.19 0.06 | -0.01 -0.06", "Fe1 | -1.32 -0.42 0.61 | 0.16 -0.06 -0.06 | 2.69 2.28", "Si1 | 1.36 -0.60 0.66 | -0.09 0.07 -0.06 | 0.00 -0.06", "Si2 | -0.17 0.99 -0.99 | 0.04 -0.02 0.08 | 0.01 -0.04", "Si3 | -0.18 -1.97 2.01 | -0.01 -0.02 0.04 | 0.05 -0.03", "Si4 | -2.92 0.86 2.02 | 0.08 -0.01 -0.07 | 0.03 0.02", "Si5 | 1.29 2.34 -2.26 | -0.02 -0.03 0.01 | 0.00 -0.01", "Si6 | -2.85 -1.90 -0.80 | 0.01 0.01 0.00 | 0.04 0.02", "Si7 | -1.47 2.21 0.64 | 0.01 0.04 -0.04 | 0.03 -0.03", "Si8 | 2.66 -1.95 -0.79 | -0.04 0.03 0.01 | 0.00 -0.01", "Si9 | -1.51 -0.50 3.36 | 0.01 -0.02 0.00 | 0.01 0.00", "Si10 | -1.48 -0.56 -2.21 | 0.01 0.01 0.03 | 0.00 -0.03", "Si11 | -1.50 -3.31 0.57 | 0.01 0.02 0.02 | 0.01 0.00", "Si12 | -4.22 -0.51 0.59 | 0.02 0.00 -0.01 | 0.01 0.01"]}, "curves_in_HSE06": {"columns": "x | Q in u½Å | the cell's energy in eV above its own minimum, of Fe_i–H_i(+2) | of Fe_i–H_i(+1). Brackets mark a point that the curve leaves out, as one charge's electrons are changing their state there or before it, and a dash one that wasn't obtained.", "points": ["-3.80 | -7.45 | 2.592 | –", "-2.86 | -5.60 | 1.415 | –", "-1.96 | -3.84 | 0.630 | (1.100)", "-0.91 | -1.78 | 0.128 | (0.605)", "0.00 | 0.00 | 0.000 | 0.232", "0.25 | 0.49 | 0.010 | 0.144", "0.50 | 0.98 | 0.043 | 0.070", "0.75 | 1.47 | 0.104 | 0.019", "1.00 | 1.96 | 0.197 | 0.000", "1.69 | 3.31 | (0.625) | 0.200", "2.16 | 4.23 | – | 0.645", "2.62 | 5.14 | – | 1.438", "3.07 | 6.02 | – | 2.638"]}, "repeats": {"HSE06_in_64_sites_at_one_k_point": {"level_above_valence_band_eV": 0.09, "distance_u½Å": 1.94, "relaxation_energies_eV": [0.18, 0.21], "barriers_eV": {"electron": "0.8 to over 2.5, by where the extension begins", "hole": 0.01}, "sum_of_that_cell's_own_two_relaxation_energies_at_those_structures_eV": {"HSE06 in our DFT code": 0.396, "HSE06 in VASP 6.6.1, at 600 eV": 0.394}}}, "host_crystal": {"primitive_cell_Å": ["0.0000 2.7221 -2.7221", "-2.7221 -2.7221 0.0000", "0.0000 2.7221 2.7221"], "supercell_matrix": [[-3, -6, -3], [-3, 0, 3], [-3, 0, -3]], "nearest_image_Å": 16.3, "means_over_directions_in_HSE06": {"optical_permittivity": 11.22, "static_permittivity": 11.2}, "masses_of_one_band_and_valley_in_HSE06": {"electron": {"density_of_states": 0.32, "harmonic_mean": 0.26}, "hole": {"density_of_states": 0.57, "harmonic_mean": 0.22}}}, "notes_on_the_results": {"notes_with_values_in_HSE06_unless_they_name_another_method": ["This Fe_i–H_i(+2) lies 0.03 eV above the lowest that was found at that charge. The level between the two charges' lowest states is at 0.13 eV from the valence band's edge.", "When the lowest Fe_i–H_i(+2) was given an electron, it relaxed to a state 0.26 eV above the lowest Fe_i–H_i(+1).", "In HSE06 and DD-r²SCAN the range of the electron's barrier includes an extension from a point at which two orbitals seem to mix, which tends to be too high.", "In DD-r²SCAN and r²SCAN the level lies outside the gap, so one of the two charges would give up its carrier to a band.", "In DD-r²SCAN the carrier changes its orbital on the defect between the minima. The curves keep to one orbital, so barriers beyond that change are less sure.", "In HISS the level stops moving along the line before it reaches the conduction band. An excited state, which an extended curve may follow, or other motions could still take it there, so this doesn't show that electrons are captured slowly.", "In HISS a second electron changes its orbital between the two states, so a real capture probably passes through an excited state."]}, "run_times": ["HSE06 relaxation and search for lower electronic states in our DFT code, 4 runs (218 atoms): 64 to 154 s each on one H200.", "HSE06 in our DFT code: both charges' relaxations, the points of both curves, and the searches for lower electronic states, 2 runs (66 to 218 atoms): 104 to 997 s each on one H200.", "HSE06 relaxation of the perfect supercell, and band edges in the primitive cell, in our DFT code, 2 runs (64 to 216 atoms): 13 to 28 s each on one H200.", "HSE06 electron–phonon couplings with the band edges in our DFT code (218 atoms): 507 s on one H200.", "DD-r²SCAN in our DFT code: both charges' relaxations, the points of both curves, and the searches for lower electronic states (218 atoms): 1,146 s on one H200.", "DD-r²SCAN relaxation of the perfect supercell, and band edges in the primitive cell, in our DFT code (216 atoms): 21 s on one H200.", "HISS in our DFT code: both charges' relaxations, the points of both curves, and the searches for lower electronic states (218 atoms): 1,223 s on one H200.", "HISS relaxation of the perfect supercell, and band edges in the primitive cell, in our DFT code (216 atoms): 29 s on one H200.", "r²SCAN in our DFT code: both charges' relaxations, the points of both curves, and the searches for lower electronic states (218 atoms): 4,709 s on 32 vCPUs (AMD EPYC).", "r²SCAN relaxation of the perfect supercell, and band edges in the primitive cell, in our DFT code (216 atoms): 48 s on 32 vCPUs (AMD EPYC)."]}